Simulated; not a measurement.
{"formula": "InGa3As4", "space_group": "P-43m", "property": "a calculation that gave no result", "of": {"calculation": "a search for hops in a learned potential", "settings": {"ion": "As", "by": "interstitial"}}, "method": {"name": "a search for hops in a learned potential, for the crystal as relaxed in r²SCAN+rVV10", "program": "UPET 0.3.1, and the DFT code"}, "caution": "The crystal's structure or ground state is in some doubt; see the notes after the results.", "structure": {"cell": {"a": 5.757}, "sites": [["In", "1a", 0, 0, 0], ["Ga", "3c", 0, 0.5, 0.5], ["As", "4e", 0.2596, 0.2596, 0.2596]], "relaxed_in": "r²SCAN+rVV10", "starting_structure": "an ordered model of a disordered alloy, made by putting other elements into a structure from the Materials Project or the Crystallography Open Database and relaxing it with the learned potential PET-OMat"}, "ground_state": {"method": "r²SCAN+rVV10", "program": "dft", "energy_above_hull_meV_per_atom": 20, "magnetic_order": "none"}, "notes_on_the_results": {"notes": ["No barrier is given for interstitial As, since the learned potential PET-MAD lets the extra As bond to another, as a neutral atom would and an ion wouldn't, so it may have missed the ion's own hops. So DFT had no sound path to calculate. The search ran in the learned potential PET-MAD, in a supercell of 64 atoms that repeats every 11.5 Å, with the crystal's lattice held. The interstitial and its saddles were then relaxed again in a cell of 256 atoms (19.9 Å), whose energies are given. The potential has no notion of charge. The interstitial can rest in several forms. Form A is at (0.20, 0.39, 0.61), with 1 Ga at 2.30 Å and 2 As at 2.41 Å (1 atom of Ga has moved 1.0 Å). Form B, which is 0.34 eV higher, is a pair of As atoms 2.38 Å apart that share one As site. Form C, which is 0.89 eV higher, is a pair of As atoms 2.38 Å apart that share one As site. Energies are counted from the interstitial's lowest form. The interstitial's lowest hops are one from form A to form B, in which 2 atoms move together, by 1.80 and 1.30 Å, with its saddle at 0.75 eV; one from form B to form B, of 1.96 Å along ⟨110⟩, at 0.76 eV; one from form A to form B, in which 2 atoms move together, by 2.21 and 1.30 Å, at 0.89 eV; one from form A to form C, in which 2 atoms move together, by 1.41 and 1.35 Å, at 0.91 eV; one from form B to form B, in which 3 atoms move together, by 1.70, 1.30 and 1.30 Å, at 1.02 eV. Of 40 candidate hops, 16 were followed to a saddle, and 8 of those proved to be several hops in a row. As the potential relaxes them, without DFT, the hops that it followed to a saddle cross the crystal in all three directions at 0.89 eV. That figure doesn't count as a value. Every barrier, place, length and energy here, but the perfect crystal's, comes from structures that the learned potential relaxed and DFT didn't. In the supercell the potential has 0.82 eV for the saddle that limits its own easiest path, and on the same structures, with no atom moved, a second potential, PET-OMat, has 0.65 eV.", "The remaining notes are on the crystal's structure and ground state.", "At its size, the gap in r²SCAN+rVV10 is typically 20 to 40% too narrow, by our tests, and can be under half the real one."]}, "run_times": {"this_calculation": ["The learned potential PET-MAD, relaxations and nudged elastic bands for an interstitial's hops (65 atoms, at least 16 paths, minima and saddles relaxed again with 257 atoms): 39 min on 16 vCPUs (Intel Xeon)."]}}